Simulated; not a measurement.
{"formula": "In3AlSb4", "space_group": "I-42m", "property": "point defect", "of": {"defect": "Sn on In's site", "site": ["In", "4d", 0, 0.5, 0.25]}, "method": {"name": "DD-RSH-CAM supercell at one k-point, with the atoms held where r²SCAN+rVV10 left them after a search in PBEsol, and corrected for its size", "program": "VASP 6.6.1, with our DFT code for the band gap and the permittivities, and pydefect 0.10.1 for the correction", "known_error": "Seventeen donors' levels were 0.19 eV from measured ones on average, but the six deeper than 0.1 eV were 0.4 off and the worst 1.7."}, "notes": ["Charges from +1 to −3 were calculated, in a supercell of 48 atoms whose images lie 12.0 Å apart. There, at one mean-value k-point, away from Γ, VASP relaxed 18 defect structures with PBEsol, and then, with r²SCAN+rVV10, the best at each charge that the defect held. A relaxation stops, often at its first step in the second functional, once it is predicted to gain under 4 meV more in the first or 8 meV in the second, and that gain is counted. One that runs out of steps may have up to 50 meV left. The size correction (after Kumagai and Oba) uses a static permittivity of 15.1 to 15.2 by axis. Of two sites it is on the one that is lowest at a charge of +1, by 0.05 eV in PBEsol. Its other charges were started only there, and on another site its levels may differ.", "Only the nearest neighbours are listed, so longer bonds may be left out.", "A shallow level's depth isn't the hybrid's own, since the model takes its mass and permittivity from the study in r²SCAN.", "The remaining notes are on the crystal's structure and ground state.", "Without spin–orbit coupling, a narrow gap in r²SCAN+rVV10 of a compound of Sb, Te, Hg or Tl can be too wide as well as too narrow.", "With spin–orbit coupling a gap in r²SCAN+rVV10 is usually too narrow, so it needn't be nearer the real one than the gap without."], "values": {"host_band_gap_eV": 0.91, "stable_charges": [1, 0], "transition_levels": [{"charges": "+1/0", "above_valence_band_eV": 0.91, "below_conduction_band_eV": 0.0, "kind": "shallow donor"}]}, "structure": {"cell": {"a": 6.425, "c": 12.845}, "sites": [["In", "2a", 0, 0, 0], ["In", "4d", 0, 0.5, 0.25], ["Al", "2b", 0, 0, 0.5], ["Sb", "8i", 0.2395, 0.2395, 0.3792]], "relaxed_in": "r²SCAN+rVV10", "starting_structure": "a guess, made by putting other elements into another crystal's structure, and relaxing or resizing it with learned potentials"}, "ground_state": {"method": "r²SCAN+rVV10", "program": "our DFT code", "energy_above_hull_meV_per_atom": 1, "magnetic_order": "none"}, "notes_on_the_results": {"notes": ["VASP then ran DD-RSH-CAM on two of the defect's structures and on the perfect cell, with the atoms held. Those are the states that were stable in r²SCAN or might become so, and the hybrid hasn't tested any other charge. The valence-band top is the perfect cell's highest level, moved by r²SCAN's step from its k-point to the true top, and the gap of 0.9 eV is DD-RSH-CAM's by our DFT code. These values leave out spin–orbit coupling, which narrows the ground state's gap by 0.22 eV. DD-RSH-CAM's share of exact exchange falls from 100% at short range to 8% at long range, which is the inverse of the crystal's electronic permittivity, and is half way between at 0.4 Å.", "As the Fermi level rises through the gap, the defect's charge goes from +1 to 0. (+1/0) is shallow: no deeper state of its electron was found, and a hydrogen-like model with a calculated band mass of 0.065 free-electron masses binds it by under 0.01 eV. No negative state was found to be stable in the gap.", "Counting from the valence-band top, the study from r²SCAN+rVV10's energies, in HSE06's gap of 0.8 eV, has (+1/0) shallow, under 0.01 eV from the conduction-band bottom by a hydrogen-like model.", "At a charge of +1, it has 4 Sb at 2.83 Å, where In had 4 Sb at 2.81 Å."]}, "run_times": {"this_property": ["Our DFT code, r²SCAN DFPT permittivity and Born charges with their ground state (8 atoms, 147 k-points, further k-points of its own for the field's response): 44 s on 16 vCPUs (AMD EPYC).", "Our DFT code, RPA@r²SCAN dielectric matrix at one q-point with its ground state (8 atoms, 4 k-points, 1,106 empty bands, 150 eV screening cutoff): 33 s on 16 vCPUs (AMD EPYC).", "Our DFT code, DD-RSH-CAM single point (8 atoms, 75 k-points): 65 s on 16 vCPUs (AMD EPYC).", "Our DFT code, DD-RSH-CAM's screened stand-in single point with band energies (8 atoms, 75 k-points, bands at 1 k-point): 87 s on 16 vCPUs (AMD EPYC).", "Our DFT code, r²SCAN single point, 2 runs (8 atoms): 7 s (32 k-points) and 11 s (147 k-points) on 4 vCPUs (AMD EPYC).", "Our DFT code, r²SCAN single point with band energies, 3 runs (8 atoms): from 11 s (5×5×5 k-mesh, bands at 3 k-points) to 20 s (5×5×5 k-mesh, bands at 61 k-points) on 4 vCPUs, summing to 48 s.", "Our DFT code, HSE06 single point with band energies (8 atoms, 75 k-points, bands at 1 k-point): 52 s on 16 vCPUs (AMD EPYC).", "Our DFT code, r²SCAN DFPT Γ-point phonons, permittivity and Born charges with their ground state (8 atoms, 147 k-points, further k-points of its own for the field's response): 71 s on 16 vCPUs (AMD EPYC).", "pydefect, finite-size charge corrections, 25 runs: 2 to 3 s each on 4 vCPUs, summing to 58 s.", "Its runs, timed or not, include those on the perfect crystal, and the semilocal search for the defect's structures."]}}